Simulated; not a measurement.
{"material": "amorphous C₆₃H₂₀Si₁₀N₇ at 2.733 g/cm³", "nominal_atomic_percent": {"C": 63.0, "H": 20.0, "N": 7.0, "Si": 10.0}, "how_its_cells_were_made": "Learned potentials (NEPs) cooled 6 melts of about 118 atoms (starting temperature 4000 K) at 8.8 to 35 K/ps, at the stated density. Of several coolings of each, the amorphous one of lowest energy was annealed by the learned potential PET-MAD. The amorphous ones were 6 from NEP89. VASP, in r²SCAN+rVV10 without spin, then relaxed each glass's atoms at 0 K. Springs hindered gas molecules from forming while it was hot. The density is an input. So fast a quench leaves far more dangling bonds than a real film has, and the composition may really crystallise or unmix.", "cell": "Number 4 of 6. One cell's values scatter about the glass's.", "atoms_in_the_cell": {"C": 75, "H": 24, "N": 8, "Si": 12}, "structure": {"method": "A learned potential's quench, last relaxed in r²SCAN+rVV10 by our DFT code.", "cubic_cell_side_angstrom": 9.416, "positions_angstrom": {"C": [[0.13, 9.0, 4.05], [4.45, 4.67, 7.93], [5.08, 8.83, 0.19], [0.69, 8.15, 1.57], [1.12, 2.24, 0.92], [5.11, 0.21, 5.9], [4.26, 5.88, 0.6], [6.37, 2.33, 8.03], [7.58, 8.29, 5.49], [9.29, 1.99, 0.2], [5.23, 0.16, 8.34], [5.34, 2.47, 6.97], [1.57, 5.42, 8.56], [8.45, 0.78, 0.61], [6.61, 6.2, 0.7], [9.28, 0.51, 6.24], [1.62, 1.51, 4.94], [6.99, 2.64, 2.63], [0.1, 1.71, 8.21], [1.01, 1.22, 6.21], [8.89, 6.34, 0.02], [3.04, 6.6, 0.89], [0.24, 4.31, 1.96], [4.21, 7.68, 2.83], [6.24, 6.35, 8.82], [1.85, 6.28, 0.18], [7.02, 8.4, 6.97], [8.77, 9.18, 8.95], [6.43, 0.11, 3.71], [5.86, 0.43, 2.37], [8.12, 1.91, 3.28], [7.08, 3.98, 2.09], [6.53, 0.94, 8.56], [0.92, 0.83, 3.7], [3.11, 1.18, 4.91], [6.54, 8.13, 4.4], [0.84, 2.89, 2.24], [8.84, 5.69, 7.02], [6.21, 9.05, 1.11], [1.24, 1.88, 7.5], [8.49, 0.02, 5.07], [7.59, 9.4, 7.95], [8.77, 0.68, 7.55], [3.46, 2.8, 0.98], [1.99, 8.49, 2.12], [3.35, 3.03, 2.4], [3.63, 0.53, 6.14], [5.32, 6.81, 2.75], [3.05, 7.52, 2.01], [4.17, 8.66, 3.8], [5.74, 4.45, 1.82], [7.92, 5.77, 0.94], [9.12, 8.14, 2.81], [5.45, 5.91, 1.58], [0.62, 8.48, 0.02], [6.3, 6.9, 3.68], [6.3, 1.7, 1.7], [0.03, 1.9, 3.05], [5.81, 1.53, 5.98], [0.65, 7.07, 0.54], [4.8, 6.06, 8.58], [6.96, 0.89, 0.58], [6.83, 1.99, 5.26], [5.5, 8.71, 7.05], [2.15, 3.18, 3.01], [5.34, 8.99, 4.6], [6.95, 3.42, 8.52], [8.22, 4.65, 1.73], [2.29, 2.43, 0.27], [3.17, 0.19, 3.83], [2.42, 2.44, 8.19], [7.51, 1.03, 4.33], [1.92, 8.8, 8.75], [0.06, 5.36, 8.39], [2.08, 0.14, 3.02]], "H": [[8.73, 2.89, 0.36], [8.13, 8.43, 2.49], [6.76, 4.4, 8.12], [6.9, 6.04, 3.88], [5.4, 2.11, 1.27], [9.16, 4.35, 8.65], [9.08, 3.08, 6.83], [2.22, 6.96, 3.87], [0.09, 6.34, 6.44], [8.22, 7.41, 5.41], [3.73, 2.06, 4.69], [8.77, 0.43, 1.56], [2.52, 7.18, 6.14], [8.12, 6.45, 2.97], [6.84, 8.17, 1.29], [1.89, 0.36, 8.31], [7.06, 3.81, 4.44], [4.79, 0.52, 2.44], [7.55, 3.44, 9.4], [8.33, 7.12, 8.92], [0.8, 8.35, 4.61], [3.08, 9.03, 6.32], [2.03, 8.08, 7.92], [0.82, 4.64, 1.11]], "N": [[6.01, 5.95, 6.24], [3.41, 6.73, 5.95], [2.15, 5.95, 3.82], [7.07, 3.46, 5.4], [9.01, 6.79, 3.31], [0.1, 4.27, 4.58], [2.34, 4.17, 5.98], [4.6, 4.37, 4.69]], "Si": [[4.95, 3.54, 3.23], [0.59, 5.42, 3.41], [4.53, 4.05, 0.3], [1.54, 3.32, 4.75], [4.74, 6.99, 6.94], [3.94, 1.49, 7.67], [8.63, 4.14, 5.99], [3.39, 8.56, 0.42], [7.23, 6.56, 7.28], [2.67, 4.25, 7.66], [3.19, 5.32, 5.01], [5.42, 4.25, 6.28]]}}, "density": {"method": "It's an input.", "g_per_cm3": 2.73}, "pressure": {"method": "The static pressure at that density, in r²SCAN+rVV10 by our DFT code.", "known_error": "It was within 1.5 GPa of VASP's in 19 films. It depends on the quench, and isn't a prediction of a deposited film's stress.", "caution": "Some of these results are doubtful; see the notes after them.", "gpa": 15.5, "notes_on_the_results": {"caution": ["At this density the quenched network is strongly compressed, so the values below aren't those of a film that is free of stress."]}}, "thermal_conductivity": {"method": "Calculated by the harmonic theory of Allen and Feldman, in r²SCAN+rVV10 without spin, by our plane-wave PAW DFT code. That relaxed the cell's atoms again at its volume, to 0.003 eV/Å, and found its force constants by perturbation theory, at 500 eV and the k-point (¼, ¼, ¼). They were interpolated to 4×4×4 wavevectors. The long-ranged forces of the Born charges are left out in this cell, where the filled and empty levels at that k-point, which may be a defect's, lie within 0.5 eV, and the levels there are smeared by 0.05 eV. A mode's diffusivity sums its couplings to the others by the heat flux, and we gave that sum's delta function a Gaussian's standard deviation of 2.4 meV, which is four spacings of the lower half of the modes. The modes have Bose–Einstein statistics, and the structure is frozen at every temperature. Anharmonicity, the long free paths of sound waves, any electrons' heat and a film's interfaces are left out.", "known_error": "It failed its check, and can read far too low. For 17 films of silicon nitride, silicon and carbon at room temperature, it gave a median 0.7 of the measured value, and 0.4 to 1.0 for eight in ten. It told them apart no better than one constant does. Hydrogenated silicon came out at a third of the measured value, and a bulk diamond-like carbon at under a tenth. Three carbon films read 0.8 to 1.5 at room temperature, and 0.4 to 0.9 at 100 K.", "cautions": ["Some of these results are doubtful; see the notes after them."], "at_300_k_w_per_m_k": 1.38, "along_x_y_and_z_at_300_k_w_per_m_k": [1.53, 1.07, 1.54], "by_temperature_w_per_m_k": {"100 K": 0.408, "150 K": 0.709, "200 K": 0.975, "250 K": 1.2, "300 K": 1.38, "400 K": 1.64, "500 K": 1.81, "600 K": 1.92}, "notes_on_the_results": {"cautions": ["In this cell, halving or doubling the Gaussian changes the value at 100 K by 22%."]}}, "run_times": ["r²SCAN+rVV10 relaxation, perturbation theory and Allen–Feldman sums in our DFT code (119 atoms): 403 s on 16 vCPUs (AMD EPYC)."]}